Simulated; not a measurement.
{"formula": "C18H18N2O", "space_group": "P-1", "property": "relaxed structure and formation energy", "method": {"name": "r²SCAN+rVV10", "program": "dft", "known_error": "On molecular and organic crystals with hydrogen in our tests, none with a Hubbard U, it put 14 formation energies 0.1 eV per atom below their measured enthalpies, and made volumes 5% too small, on average. Its competing phases and elements may have used any of our builds. Put on one zero, their energies agreed within 0.13 meV per atom in nine of ten, but about one magnetic run in fifty ended in another state."}, "notes": ["The hull is built from a list of measured and predicted phases of these elements, in the same method. Most of those were relaxed by a learned potential and then loosely by DFT, which in a few left the potential's cell as it was.", "The formation energy leaves out zero-point energy, which matters with so much hydrogen.", "The cohesive energy is relative to free atoms, and not to free molecules.", "An organic compound can lie far above the hull and still keep, since its bonds change only over high barriers.", "The groups are judged by their atoms' distances, and leave out bonds to metals.", "A label such as C1 counts that element's sites, in the structure's order.", "The formation energy is relative to graphite, H₂ molecules, O₂ molecules and N₂ molecules.", "Our list of phases has no other structure of this formula, so none was compared.", "In a crystal of molecules, the gap in r²SCAN+rVV10 was typically 35 to 45% narrower than by G₀W₀ in our tests."], "values": {"formation_energy_eV_per_atom": -0.071, "energy_above_hull_meV_per_atom": 170, "cohesive_energy_eV_per_atom": 5.03, "band_gap_eV": 2.69, "gap_is_direct": true, "least_direct_gap_eV": 2.69, "density_g_per_cm3": 1.33, "volume_Å3_per_atom": 8.92, "magnetic_order": "none", "covalent_groups_of_non_metals_per_formula_unit": {"C18H18N2O": 1}, "dimensions_of_bonding": 0, "is_polar": false, "nearest_neighbours_Å": {"C–H": 1.08, "C–N": 1.32, "C–O": 1.35, "C–C": 1.37}, "neighbours": {"C1": "1 O at 1.35 Å and 2 C at 1.39 and 1.40 Å", "C2, C3, C5, C6, C12, C14, C16, C17 and C18": "1 H at 1.08 to 1.09 Å and 2 C at 1.39 to 1.40 Å (C–C–C 119 to 121°)", "C4 and C15": "3 H at 1.09 to 1.10 Å and 1 C at 1.48 to 1.49 Å", "C7, C8 and C11": "2 C at 1.37 to 1.49 Å and 1 N at 1.37 to 1.43 Å", "C9": "2 N at 1.32 and 1.38 Å and 1 C at 1.46 Å", "C10": "3 C (2 at 1.40 and 1 at 1.46 Å)", "C13": "3 H at 1.09 Å and 1 O at 1.43 Å", "H1, H2, H3, H4, H5, H6, H7, H8, H9, H10, H11, H12, H13, H14, H15, H16, H17 and H18": "1 C at 1.08 to 1.10 Å", "O": "2 C at 1.35 and 1.43 Å (118° apart)", "N1": "3 C (1 at 1.38, 1 at 1.39 and 1 at 1.43 Å)", "N2": "2 C at 1.32 and 1.37 Å (107° apart)"}, "lowest_mixture_of_other_formulas": [{"formula": "C", "share_of_atoms": 0.397}, {"formula": "CH4", "space_group": "I-43m", "share_of_atoms": 0.321, "formation_energy_eV_per_atom": -0.258, "structure_is_from": "the Materials Project"}, {"formula": "NH3·H2O", "space_group": "Pbca", "share_of_atoms": 0.179, "formation_energy_eV_per_atom": -0.675}, {"formula": "NH3", "space_group": "P2_13", "share_of_atoms": 0.103, "formation_energy_eV_per_atom": -0.365, "structure_is_from": "the Materials Project"}], "energy_above_that_mixture_meV_per_atom": 170}, "structure": {"cell": {"a": 7.601, "b": 9.343, "c": 10.348, "alpha": 108.51, "beta": 91.97, "gamma": 91.7}, "sites": [["C", "2i", 0.0121, 0.1784, 0.1574], ["C", "2i", 0.0311, 0.0859, 0.239], ["C", "2i", 0.1525, 0.2734, 0.146], ["C", "2i", 0.1711, 0.7511, 0.199], ["C", "2i", 0.1813, 0.3122, 0.6084], ["C", "2i", 0.184, 0.4503, 0.7118], ["C", "2i", 0.1923, 0.0902, 0.3083], ["C", "2i", 0.2145, 0.8403, 0.343], ["C", "2i", 0.267, 0.0397, 0.5286], ["C", "2i", 0.2726, 0.1914, 0.6268], ["C", "2i", 0.2699, 0.7958, 0.4516], ["C", "2i", 0.2771, 0.4715, 0.8351], ["C", "2i", 0.2848, 0.9106, 0.9049], ["C", "2i", 0.3118, 0.2743, 0.2155], ["C", "2i", 0.3003, 0.6401, 0.454], ["C", "2i", 0.3339, 0.1821, 0.2968], ["C", "2i", 0.3672, 0.2144, 0.7513], ["C", "2i", 0.3693, 0.3524, 0.8539], ["H", "2i", 0.0775, 0.984, 0.7466], ["H", "2i", 0.0316, 0.7533, 0.1702], ["H", "2i", 0.1041, 0.2975, 0.5149], ["H", "2i", 0.1099, 0.5417, 0.6973], ["H", "2i", 0.1333, 0.344, 0.0818], ["H", "2i", 0.2458, 0.7928, 0.1291], ["H", "2i", 0.2061, 0.5572, 0.3863], ["H", "2i", 0.2551, 0.0293, 0.9519], ["H", "2i", 0.2028, 0.6338, 0.1828], ["H", "2i", 0.2748, 0.5792, 0.9153], ["H", "2i", 0.3194, 0.8908, 0.7992], ["H", "2i", 0.2884, 0.6347, 0.5571], ["H", "2i", 0.3937, 0.8822, 0.9624], ["H", "2i", 0.4206, 0.348, 0.2067], ["H", "2i", 0.4327, 0.605, 0.4222], ["H", "2i", 0.4579, 0.1792, 0.3505], ["H", "2i", 0.4388, 0.1213, 0.7649], ["H", "2i", 0.4425, 0.367, 0.9495], ["O", "2i", 0.1391, 0.8144, 0.9127], ["N", "2i", 0.2135, 0.9967, 0.3926], ["N", "2i", 0.3006, 0.9191, 0.5649]], "relaxed_in": "r²SCAN+rVV10", "before_relaxation": {"source": "a measured one from the Crystallography Open Database", "space_group": "P-1", "cell": {"a": 8.02, "b": 9.481, "c": 10.497, "alpha": 108.34, "beta": 94.91, "gamma": 90.53}, "sites": [["C", "2i", 0.0051, 0.1766, 0.1633], ["C", "2i", 0.0283, 0.0875, 0.2445], ["C", "2i", 0.1387, 0.2615, 0.1472], ["C", "2i", 0.1687, 0.7484, 0.1982], ["C", "2i", 0.1777, 0.2974, 0.6019], ["C", "2i", 0.1841, 0.4346, 0.701], ["C", "2i", 0.1865, 0.0826, 0.3069], ["C", "2i", 0.2158, 0.8361, 0.3418], ["C", "2i", 0.2638, 0.031, 0.5252], ["C", "2i", 0.2706, 0.1821, 0.6212], ["C", "2i", 0.2709, 0.7925, 0.4488], ["C", "2i", 0.2811, 0.4584, 0.8206], ["C", "2i", 0.2812, 0.9015, 0.8979], ["C", "2i", 0.2941, 0.2549, 0.21], ["C", "2i", 0.3025, 0.6395, 0.4534], ["C", "2i", 0.3209, 0.1646, 0.2898], ["C", "2i", 0.3696, 0.2089, 0.7422], ["C", "2i", 0.373, 0.3452, 0.8408], ["H", "2i", 0.061, 0.9685, 0.7429], ["H", "2i", 0.0778, 0.6794, 0.1928], ["H", "2i", 0.1105, 0.2825, 0.5217], ["H", "2i", 0.1222, 0.5114, 0.6864], ["H", "2i", 0.1227, 0.323, 0.0939], ["H", "2i", 0.1346, 0.8144, 0.1486], ["H", "2i", 0.2007, 0.5795, 0.4249], ["H", "2i", 0.2553, 0.004, 0.9365], ["H", "2i", 0.2632, 0.6947, 0.1607], ["H", "2i", 0.2843, 0.5505, 0.8872], ["H", "2i", 0.3037, 0.883, 0.8058], ["H", "2i", 0.3406, 0.6439, 0.5438], ["H", "2i", 0.3781, 0.88, 0.9479], ["H", "2i", 0.383, 0.3121, 0.1985], ["H", "2i", 0.3865, 0.5964, 0.3943], ["H", "2i", 0.4269, 0.1592, 0.3311], ["H", "2i", 0.4346, 0.1337, 0.7568], ["H", "2i", 0.4383, 0.3605, 0.9219], ["O", "2i", 0.1435, 0.8095, 0.9031], ["N", "2i", 0.2113, 0.9894, 0.3902], ["N", "2i", 0.2993, 0.9134, 0.5621]]}}, "measured": ["The calculation began from the structure of COD 2238146 (Acta Crystallographica E, 2013, doi:10.1107/S1600536813016966)."], "notes_on_the_results": {"notes": ["DFT reaches this structure both by itself and after a learned potential has taken the relaxation's first steps. No distortion of lower symmetry was looked for, except any that an order of spins or orbitals brings, so the crystal may be unstable against one.", "Its volume ends 8% smaller than in the measured structure from which it began. The calculation leaves out thermal and zero-point expansion.", "The strongest bonds, judged by their lengths, form separate C₁₈H₁₈ON₂ groups, and the shortest contact between those is H–H at 2.30 Å. Between atoms other than H it is C–O at 3.20 Å.", "No moments survive from a start with parallel spins.", "The band gap is direct, at a point near k = (0.01, 0.38, 0.24). The valence bands are as high at the zone-boundary point k = (0, 0.5, −0.5), to within 0.01 eV. The conduction bands are as low at the zone-boundary point k = (0, 0.5, 0), to within 0.01 eV. Here k is in the reciprocal axes of the conventional cell."]}, "run_times": {"relaxation_and_ground_state": ["The learned potential PET-MAD, first guess at the structure, which DFT may not use (78 atoms): 2.1 min on 4 vCPUs (AMD EPYC).", "r²SCAN+rVV10 single point, 2 runs (78 atoms, 18 k-points, spin-polarised): 13 to 31 s each on 16 vCPUs.", "r²SCAN+rVV10 relaxation, 5 runs (78 atoms): from 16 s (12 k-points, 2 steps) to 52 s (12 k-points, 14 steps) on 16 vCPUs, summing to 2.6 min.", "r²SCAN+rVV10 single point with band energies, 3 runs (78 atoms, 18 k-points): from 13 s (bands at 15 k-points) to 29 s (bands at 95 k-points) on 16 vCPUs (AMD EPYC), summing to 59 s.", "Together these used 77 vCPU-minutes."]}}